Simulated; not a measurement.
{"property": "adsorption energy", "adsorbate": "Hf(OMe)4", "adsorbate_name": "tetramethoxohafnium", "adsorbate_formula": "C4H12HfO4", "surface": "dried amorphous SiO₂, with strained, exposed Si and 1.4 free OH per nm²", "series": ["Adsorption of compounds of Hf on dried amorphous SiO₂, with strained, exposed Si and 1.4 free OH per nm², changing the ligands", "Adsorption of Hf(OMe)4 on amorphous SiO₂, changing how the surface is ended"], "definition": "The energy of the slab with one adsorbate, less those of the relaxed clean slab and the free adsorbate, so that a negative one means binding. It has no zero-point, thermal or spin–orbit term.", "method": "Plane-wave PAW DFT, with a dipole correction and Gaussian smearing of 0.01 eV, extrapolated to none. r²SCAN+rVV10 relaxed the slabs at a cutoff of 570 eV with the Γ point. rev-vdW-DF2, RPBE-D3, HSE06-D3 and ωB97M-V are self-consistent single points on those structures, at 510 eV (570 for ωB97M-V). D3 is the dftd3 library's, with zero damping for RPBE and Becke–Johnson damping for HSE06. The free adsorbate is in a box, at Γ, relaxed from a conformer that the learned potential OrbMol chose. The DFT code's cutoffs are the middle of a smooth edge, and its single points have its search for lower electronic states. The slab's runs have no spin, and that with the adsorbate was tested for a magnetic state.", "slab": "The slab was cut from a glass that the learned potential PET-MAD-S 1.6 quenched from the melt, and that r²SCAN+rVV10 relaxed to zero stress. Its lower part is held, and the cut bonds there are capped with H or OH. That potential chose which silanols to condense, and annealed the top, and r²SCAN+rVV10 then chose among several forms. Its cell has 58 O, 29 Si and 8 H, and one adsorbate on one side, which is 0.69 per nm².", "search": "The learned potential PET-MAD with D3 and another learned potential proposed poses from 240 starts and 48 further moves. DFT took a few steps in 13 trials, and went on to relax 6. The search was for the whole molecule, and didn't look for its reactions, whose products may lie much lower. Starts were put in contact, so a barrier may lie between the gas and a structure here.", "known_errors": "Against 14 measured energies of small molecules on hydroxylated silica, r²SCAN+rVV10 failed our check. It missed them by 0.51 eV on average (95% of their mean), mostly binding too strongly, and changes between like cases by 0.30 eV (326%). The other methods' errors in the energies were 83% in rev-vdW-DF2, 78% in RPBE-D3, 101% in HSE06-D3 and 93% in ωB97M-V. All but one of those cases set a powder against the best site of a small patch of glass, which has deep hollows and strained Si. They leave out additions across a Si–O bond, by a rule made after the first results. On quartz, the one crystal, r²SCAN+rVV10's error was 5%. None of those adsorbates had Hf. In 76 adsorptions of molecules on silicon and, less often, its oxide and nitride, mostly weak ones, the mean differences from our values corrected to CCSD(T) were 8% (0.05 eV) for r²SCAN+rVV10, 10% for rev-vdW-DF2, 12% for ωB97M-V, 15% for RPBE-D3 and 17% for HSE06-D3. In 70 random cases, two searches that were at least as thorough as this one differed by over 0.05 eV in five (by up to 1.2 eV, or about 50%), and in a sixth only one of them found a minimum with the molecule whole. So a lower structure is missed in a few per cent or more. In 25 cases, 1.3 to 2 times the area moved the energy by 0.02 eV on average (1%), and 0.19 at most. In 27 cases on nine crystalline faces, a slab half as thick again moved it by 0.01 eV on average (1%) and 0.08 at most, but on rutile TiO₂(110) the thickness moved it by up to 0.3 eV (12%). ", "notes": ["This is one patch of 1.5 nm² of one glass, whose sites differ from each other and from other patches'. It has strained small rings, and hollows about 5 Å deep. Its two silanols are a vicinal pair, with no hydrogen bond. One top Si is strongly flattened, and may be unusually reactive.", "The energies count from a single molecule, but its vapour can be largely dimers or larger clusters, from which it would bind less strongly.", "The energies here count from a higher, metastable form."], "lower_product_from_another_start": {"about": "So in r²SCAN+rVV10 the whole adsorbate is at best metastable. The barrier to this wasn't calculated and may be high, and other products may lie lower.", "binding": "It is split into C3H9HfO3 (bonded to the surface's O and Si) and CH3O (bonded to the surface's Si). Within the adsorbate 1 Hf–O bond opened. Within the slab 2 Si–O bonds opened.", "energy_from_the_same_zero_eV": {"r²SCAN+rVV10": -5.58, "rev-vdW-DF2": -4.97, "RPBE-D3": -4.78, "HSE06-D3": -5.5, "ωB97M-V": -5.58}}, "in_r²SCAN+rVV10": {"geometry": {"about": "A bond here is a distance within 0.4 Å of the sum of two covalent radii, or 0.3 Å with H.", "binding": "Its Hf is bonded to 1 O of the surface; 2 of its O are each bonded to 1 Si of the surface.", "bonds_to_the_surface": {"adsorbate Hf (which had bonds to 4 O) to surface O (which had bonds to 2 Si)": {"ang": [2.07], "bond_index_ICOBI": [0.55]}, "adsorbate O (which had bonds to 1 C and 1 Hf) to surface Si (which had bonds to 4 O)": {"ang": [1.75, 1.85], "bond_index_ICOBI": [0.55, 0.46]}}, "height_of_its_lowest_O_over_the_outermost_O_ang": 0.41, "its_most_changed_bonds_free_and_adsorbed_ang": {"Hf–O": [[1.916, 2.143], [1.916, 2.094], [1.916, 1.9], [1.916, 1.908]], "C–O": [[1.392, 1.442], [1.391, 1.428], [1.391, 1.41], [1.392, 1.41]]}, "largest_move_in_the_slab_but_for_H_ang": {"O": 0.37}, "shortest_distance_to_its_periodic_images_ang": 5.65}, "parts_of_the_energy_eV": {"straining_the_slab": 2.35, "straining_the_adsorbate": 1.29, "between_its_periodic_images_without_the_slab": 0.0, "joining_the_two_in_those_shapes": -6.69}, "rVV10's_term_within_the_whole_eV": -0.5, "bader_charges_e": {"net_on_the_adsorbate's_atoms": -0.06, "at_its_closest_bonds_before_and_after": {"adsorbate Hf (which had bonds to 4 O)": [2.65, 2.66], "surface O (which had bonds to 2 Si)": [-1.66, -1.57], "adsorbate O (which had bonds to 1 C and 1 Hf)": [-1.27, -1.38], "surface Si (which had bonds to 4 O)": [3.31, 3.34]}}, "dipole_of_the_free_adsorbate_debye": 0.01, "shift_of_the_vacuum_level_on_adsorption_eV": -1.24, "structure": {"about": "In Å, from the slab's nearest atom, with z along the outward normal.", "cell_ang": [[12.048, 0.0, 0.0], [-0.184, 12.041, 0.0], [0.0, 0.0, 34.0]], "adsorbate": ["Hf -0.84 1.17 2.74", "C -3.27 3.30 3.00", "O -2.47 2.39 2.25", "H -3.00 4.33 2.73", "H -4.32 3.12 2.79", "H -3.09 3.14 4.06", "C -2.42 -1.46 3.61", "O -1.68 -0.27 3.68", "H -2.05 -2.12 2.82", "H -2.36 -1.99 4.57", "H -3.47 -1.24 3.40", "C 1.01 3.28 4.34", "O 0.19 2.19 3.97", "H 1.91 2.90 4.83", "H 0.47 3.92 5.04", "H 1.30 3.86 3.47", "C 1.32 -1.13 2.23", "O 0.54 -0.06 1.66", "H 1.33 -1.00 3.31", "H 0.88 -2.09 1.97", "H 2.34 -1.08 1.85"], "nearest_atoms_of_the_slab": ["Si 0.00 0.00 0.00", "Si -2.19 2.46 0.42", "O -0.82 1.54 0.71", "O -1.55 4.02 0.73", "O -3.33 1.14 0.34", "O 0.99 -1.30 -0.48", "O 2.51 4.96 1.50", "O -1.54 -0.75 0.08", "O 0.81 1.09 -0.96", "O -2.24 6.53 1.00", "H 3.44 5.03 1.71", "O -4.39 -1.33 0.48", "O 2.87 -4.49 0.95", "Si -1.20 5.52 0.25", "O -2.51 2.84 -1.17", "Si 2.15 -1.71 -1.55", "O 3.13 -2.91 -1.03", "Si -3.16 -0.39 -0.15", "H -2.45 -4.83 0.44", "O 5.24 -2.81 0.49", "O 0.31 6.01 0.69", "Si 4.02 -3.80 -0.03", "Si 1.91 6.13 0.53", "O 3.13 -0.47 -1.92"]}}, "orbital_levels_from_the_vacuum_eV": {"about": "A thin slab's edges differ from a thick crystal's, and may be those of either face. An empty level within 1.2 eV of the vacuum is left out.", "r²SCAN+rVV10": {"clean_slab_over_the_whole_zone": {"highest_filled": -8.0, "lowest_empty": -2.19}, "free_adsorbate": {"highest_filled": -6.27}, "with_the_adsorbate_on_the_mesh": {"highest_filled": -6.47, "shares_of_those_on_the_adsorbate": [0.14]}}, "HSE06": {"clean_slab_over_the_whole_zone": {"highest_filled": -8.93, "lowest_empty": -2.01}, "free_adsorbate": {"highest_filled": -7.11}, "with_the_adsorbate_on_the_mesh": {"highest_filled": -7.36, "shares_of_those_on_the_adsorbate": [0.15]}}}, "runs_below": "They are those on the slab with its adsorbate, and any that ran out of memory. The references' had like inputs, and are left out with their warnings. The first steps were stopped after six on purpose, which the DFT code can call a failure.", "run_times": ["run in the DFT code that needed more memory, 6 runs: 59 to 957 s each on 8 vCPUs (AMD EPYC, Intel Xeon).", "relaxations with a learned potential, and not DFT (116 atoms): 82 s on one shared H100.", "search for poses with the learned potential PET-MAD-S 1.6.0 and D3 (116 atoms): 2,255 s on 16 vCPUs (AMD EPYC).", "r²SCAN+rVV10 first steps from several poses in the DFT code, 4 runs (116 atoms): 295 to 916 s each on 8 vCPUs (AMD EPYC, Intel Xeon).", "r²SCAN+rVV10 relaxation, 6 runs (116 atoms): 156 to 1,018 s each on 8 vCPUs (AMD EPYC, Intel Xeon).", "r²SCAN+rVV10 single point, 3 runs (116 atoms): 81 to 114 s each on 16 vCPUs (AMD EPYC).", "rev-vdW-DF2 and RPBE single points, 2 runs (116 atoms): 36 to 108 s each on 8 vCPUs (AMD EPYC, Intel Xeon).", "HSE06 single point, 2 runs (116 atoms): 319 to 334 s each on 8 vCPUs (AMD EPYC).", "ωB97M-V single point, 2 runs (116 atoms): 435 to 2,314 s each on 16 vCPUs (AMD EPYC, Intel Xeon)."]}